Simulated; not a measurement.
{"formula": "Hf4TiPd", "space_group": "P4/mmm", "property": "Bader charges", "method": {"name": "r²SCAN, with Bader's analysis of the density", "program": "our DFT code", "known_error": "In our tests on over 100 crystals, our DFT code's and VASP's mean charges of an element differed by 0.01 e in the median, and by about 0.3 e at most, in perchlorates, where our DFT code's match a calculation with all the electrons."}, "notes": ["Sites are numbered by element in the order of the structure's list, and are given only where an element's atoms differ by 0.05 e or more.", "A Bader charge is not an oxidation state: in a salt it's usually smaller, and in an alloy it also counts how the atoms share the space.", "Our own script averages the atoms' charges, and gives any maximum of the density on a bond between two like atoms of a non-metal or metalloid to those atoms.", "Electrons between the atoms, as in an electride, count as an atom's unless the density has a maximum there.", "The values leave out spin–orbit coupling.", "The remaining notes are on the crystal's structure and ground state.", "r²SCAN can give a metal moments that are too large, or that the real one lacks, and can choose the wrong order."], "structure": {"cell": {"a": 3.236, "c": 11.538}, "sites": [["Hf", "2g", 0, 0, 0.35], ["Hf", "2h", 0.5, 0.5, 0.1726], ["Ti", "1a", 0, 0, 0], ["Pd", "1d", 0.5, 0.5, 0.5]], "relaxed_in": "r²SCAN", "starting_structure": "a calculated one from the Alexandria database"}, "values": {"mean_charges_e": {"Hf": 0.38, "Ti": 0.17, "Pd": -1.5}, "charges_of_unlike_sites_e": {"Hf1": 0.68, "Hf2": 0.09}, "mean_basin_volumes_Å3": {"Hf": 20.0, "Ti": 17.6, "Pd": 22.2}, "electrons_outside_the_atoms_per_formula_unit": 0.21}, "ground_state": {"method": "r²SCAN", "program": "our DFT code", "energy_above_hull_meV_per_atom": 63, "magnetic_order": "antiferromagnetic"}, "notes_on_the_results": {"notes": ["The density has maxima away from the nuclei, whose 0.21 electrons per formula unit belong to no atom."]}, "run_times": {"this_property": ["Our DFT code, r²SCAN single point with Bader charges (12 atoms, 384 k-points, spin-polarised): 53 s on 16 vCPUs (AMD EPYC)."]}}